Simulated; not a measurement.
{"series": "Core levels after a step on α-cristobalite SiO₂(101) with 4.9 single silanols per nm²: first MCl₅ binds at O–H and loses Cl as HCl; and in this step H₂S replaces the grafted group's Cl with SH, releasing HCl", "what_changes": "the central atom M", "about": "These values are gathered from the members' own records, and the series may have further members that aren't given here. A pair of members is compared in the methods that have both. The methods disagree on it if two put it in opposite orders, each by more than any stated margin, and it's otherwise too close to tell if one is within that margin. Signs are counted likewise. A percentage is null where the mean size is within the margin. Agreement between methods doesn't show that they're right.", "quantities": [{"quantity": "Cl 2p3/2 binding energy from the clean face's vacuum level, in eV", "methods_and_checks": ["Plane-wave PAW DFT in VASP 6.6.1, as the difference of total energies with and without a core hole, corrected on a surface for the hole's periodic images. Each functional takes the same structure, which r²SCAN+rVV10 in our DFT code relaxed, mostly from a learned potential's proposal. Each element's binding energies are tied to one measured line, so the functionals' agreement on their size shows little, and it's their changes between members that test them. The runs have a frozen core, and on our test molecules r²SCAN's 2p shifts of Al, Si, P and S were on average 6 to 7% larger than all-electron PySCF's, by up to 0.6 eV, and some metals' were off by as large a share or more. A small shift whose initial- and final-state parts nearly cancel can be off by a larger one. A member with unlike atoms of an element gives the sort that its note names. Unless the quantity names an element, that atom can be of another element from one member to the next, as the one that binds comes first. Outside metals each face has its own zero, its vacuum level, so a change of binding energy between faces includes that of their potentials, and spectra wouldn't show it as it stands. Members can differ in their site and coverage, and their own records have the known errors."], "members": [{"member": "Mo", "note": "2p3/2 of Cl in Cl3HMoS, bonded to Mo; its sort is unchecked against measurements", "r²SCAN": 204.86, "HSE06": 204.91, "PBEsol": 204.86}, {"member": "W", "note": "2p3/2 of Cl in Cl3HSW, bonded to W; its sort is unchecked against measurements", "r²SCAN": 205.16, "HSE06": 205.22, "PBEsol": 205.18}], "agreement": {"margin": 0.1, "all methods": {"on_each_member's_sign": {"agree": 2, "disagree": 0}, "on_each_pair's_order": {"agree": 1, "disagree": 0}}, "HSE06 against r²SCAN": {"on_each_member's_sign": {"agree": 2, "disagree": 0}, "on_each_pair's_order": {"agree": 1, "disagree": 0}, "mean_difference": 0.055, "mean_absolute_difference_as_percent_of_the_mean_size": 0.0, "mean_absolute_difference_in_changes_between_members_as_percent_of_their_mean_size": 3.3}, "PBEsol against r²SCAN": {"on_each_member's_sign": {"agree": 2, "disagree": 0}, "on_each_pair's_order": {"agree": 1, "disagree": 0}, "mean_difference": 0.01, "mean_absolute_difference_as_percent_of_the_mean_size": 0.0, "mean_absolute_difference_in_changes_between_members_as_percent_of_their_mean_size": 6.7}}}, {"quantity": "S 2p3/2 binding energy from the clean face's vacuum level, in eV", "methods_and_checks": ["Plane-wave PAW DFT in VASP 6.6.1, as the difference of total energies with and without a core hole, corrected on a surface for the hole's periodic images. Each functional takes the same structure, which r²SCAN+rVV10 in our DFT code relaxed, mostly from a learned potential's proposal. Each element's binding energies are tied to one measured line, so the functionals' agreement on their size shows little, and it's their changes between members that test them. The runs have a frozen core, and on our test molecules r²SCAN's 2p shifts of Al, Si, P and S were on average 6 to 7% larger than all-electron PySCF's, by up to 0.6 eV, and some metals' were off by as large a share or more. A small shift whose initial- and final-state parts nearly cancel can be off by a larger one. A member with unlike atoms of an element gives the sort that its note names. Unless the quantity names an element, that atom can be of another element from one member to the next, as the one that binds comes first. Outside metals each face has its own zero, its vacuum level, so a change of binding energy between faces includes that of their potentials, and spectra wouldn't show it as it stands. Members can differ in their site and coverage, and their own records have the known errors."], "members": [{"member": "Mo", "note": "2p3/2 of S in Cl3HMoS, bonded to H and Mo; its sort is unchecked against measurements", "r²SCAN": 169.02, "HSE06": 169.11, "PBEsol": 168.95}, {"member": "W", "note": "2p3/2 of S in Cl3HSW, bonded to H and W; its sort is unchecked against measurements", "r²SCAN": 169.13, "HSE06": 169.21, "PBEsol": 169.07}], "agreement": {"margin": 0.1, "all methods": {"on_each_member's_sign": {"agree": 2, "disagree": 0}, "on_each_pair's_order": {"agree": 0, "disagree": 0, "too_close_to_tell": 1}}, "HSE06 against r²SCAN": {"on_each_member's_sign": {"agree": 2, "disagree": 0}, "on_each_pair's_order": {"agree": 0, "disagree": 0, "too_close_to_tell": 1}, "mean_difference": 0.085, "mean_absolute_difference_as_percent_of_the_mean_size": 0.1, "mean_absolute_difference_in_changes_between_members_as_percent_of_their_mean_size": 9.1}, "PBEsol against r²SCAN": {"on_each_member's_sign": {"agree": 2, "disagree": 0}, "on_each_pair's_order": {"agree": 1, "disagree": 0}, "mean_difference": -0.065, "mean_absolute_difference_as_percent_of_the_mean_size": 0.0, "mean_absolute_difference_in_changes_between_members_as_percent_of_their_mean_size": 9.1}}}, {"quantity": "shift from the substrate's own line, of a surface atom that the species has changed, in eV", "methods_and_checks": ["Plane-wave PAW DFT in VASP 6.6.1, as the difference of total energies with and without a core hole, corrected on a surface for the hole's periodic images. Each functional takes the same structure, which r²SCAN+rVV10 in our DFT code relaxed, mostly from a learned potential's proposal. Each element's binding energies are tied to one measured line, so the functionals' agreement on their size shows little, and it's their changes between members that test them. The runs have a frozen core, and on our test molecules r²SCAN's 2p shifts of Al, Si, P and S were on average 6 to 7% larger than all-electron PySCF's, by up to 0.6 eV, and some metals' were off by as large a share or more. A small shift whose initial- and final-state parts nearly cancel can be off by a larger one. A member with unlike atoms of an element gives the sort that its note names. Unless the quantity names an element, that atom can be of another element from one member to the next, as the one that binds comes first. Outside metals each face has its own zero, its vacuum level, so a change of binding energy between faces includes that of their potentials, and spectra wouldn't show it as it stands. Members can differ in their site and coverage, and their own records have the known errors."], "members": [{"member": "Mo", "note": "1s of surface O bonded to Si, and to Mo of the species; its sort is unchecked against measurements", "r²SCAN": 0.25, "HSE06": 0.27, "PBEsol": 0.26}, {"member": "W", "note": "1s of surface O bonded to Si, and to W of the species; its sort is unchecked against measurements", "r²SCAN": 0.42, "HSE06": 0.45, "PBEsol": 0.44}], "agreement": {"margin": 0.1, "all methods": {"on_each_member's_sign": {"agree": 2, "disagree": 0}, "on_each_pair's_order": {"agree": 1, "disagree": 0}}, "HSE06 against r²SCAN": {"on_each_member's_sign": {"agree": 2, "disagree": 0}, "on_each_pair's_order": {"agree": 1, "disagree": 0}, "mean_difference": 0.025, "mean_absolute_difference_as_percent_of_the_mean_size": 7.5, "mean_absolute_difference_in_changes_between_members_as_percent_of_their_mean_size": 5.9}, "PBEsol against r²SCAN": {"on_each_member's_sign": {"agree": 2, "disagree": 0}, "on_each_pair's_order": {"agree": 1, "disagree": 0}, "mean_difference": 0.015, "mean_absolute_difference_as_percent_of_the_mean_size": 4.5, "mean_absolute_difference_in_changes_between_members_as_percent_of_their_mean_size": 5.9}}}]}